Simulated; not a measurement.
{"formula": "C7H5N", "space_group": "Pc", "property": "effective masses", "method": {"name": "r²SCAN+rVV10 without spin–orbit coupling or phonons, as the bare bands' conductivity masses, averaged over each edge's carriers at 300 K", "program": "The DFT code and BoltzTraP2 26.3.1"}, "notes": ["A carrier's mass is the harmonic mean over directions.", "The distance to the next band is the least at one k-point, among the states within 0.1 eV of the edge.", "Coordinates of k are in the reciprocal axes of the conventional cell.", "The remaining notes are on the crystal's structure and ground state.", "In a crystal of molecules, the gap in r²SCAN+rVV10 was typically 35 to 45% narrower than by G₀W₀ in our tests."], "caution": "Some of these results are doubtful; see the notes after them.", "values": {"electron_mass_mₑ": 2.6, "electron_masses_by_direction_mₑ": {"at 5° from c": 1.9, "along b": 2.8, "at 5° from the normal to the bc plane": 3.5}, "electron_density_of_states_mass_mₑ": 2.4, "effective_density_of_conduction_states_at_300_K_per_cm3": 9.5e+19, "conduction_bottom_at": "zone-boundary point k = (0.5, 0.5, 0)", "distance_to_the_next_conduction_band_eV": 0.1, "hole_mass_mₑ": 13, "hole_masses_by_direction_mₑ": {"along b": 10, "at 2° from the normal to the bc plane": 11, "at 2° from c": 20}, "hole_density_of_states_mass_mₑ": 14, "effective_density_of_valence_states_at_300_K_per_cm3": 1.3e+21, "valence_top_at": "near k = (0.13, 0.5, −0.01)", "distance_to_the_next_valence_band_eV": 0.0}, "structure": {"cell": {"a": 3.703, "b": 5.894, "c": 12.044, "beta": 95.31}, "sites": [["C", "2a", 0, 0.0143, 0], ["C", "2a", 0.1527, 0.1219, 0.5629], ["C", "2a", 0.3242, 0.2762, 0.6411], ["C", "2a", 0.3761, 0.2164, 0.7543], ["C", "2a", 0.4441, 0.4905, 0.6105], ["C", "2a", 0.6047, 0.3682, 0.1927], ["C", "2a", 0.6434, 0.4435, 0.3024], ["H", "2a", 0.2864, 0.0513, 0.7813], ["H", "2a", 0.4119, 0.4552, 0.024], ["H", "2a", 0.7017, 0.202, 0.1711], ["H", "2a", 0.7696, 0.337, 0.3687], ["H", "2a", 0.8536, 0.1363, 0.9468], ["N", "2a", 0.5318, 0.3518, 0.8329]], "relaxed_in": "r²SCAN+rVV10", "starting_structure": "a measured one from the Crystallography Open Database"}, "ground_state": {"method": "r²SCAN+rVV10", "program": "dft", "energy_above_hull_meV_per_atom": 366, "magnetic_order": "none"}, "notes_on_the_results": {"notes": ["The remaining notes are on the crystal's structure and ground state.", "Its volume ends 6% smaller than in the measured structure from which it began. The calculation leaves out thermal and zero-point expansion."], "on_the_method": {"known_error": "We have no test on crystals of molecules or on bands as narrow as its holes', whose masses depend strongly on the functional, and whose real carriers often hop as small polarons."}}, "run_times": {"this_property": ["r²SCAN+rVV10 single point with band energies, 6 runs (26 atoms, 36 k-points): from 8 s (bands at 35 k-points) to 22 s (bands at 320 k-points) on 16 vCPUs (AMD EPYC), summing to 92 s.", "r²SCAN+rVV10 single point with band energies (26 atoms, 36 k-points, bands at 1 k-point): 13 s on 4 vCPUs (Intel Xeon).", "BoltzTraP2, band interpolation and Boltzmann transport (26 atoms, 8 bands, 499 irreducible k-points): 22 s on 4 vCPUs (Intel Xeon).", "Together these used 27 vCPU-minutes."]}}